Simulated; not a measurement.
{"formula": "AgGa(SeO4)2", "space_group": "C2/m", "property": "electronic permittivity and Born charges", "method": {"name": "HSE06 perturbation theory, with the ions held, on the structure from r²SCAN", "program": "dft", "known_error": "In our tests of HSE06 on 19 crystals without moments, the electronic permittivity was typically 2% from the measured one, and at worst 35% too low."}, "notes": ["The indices and the reflectance, at normal incidence, hold well below the gap and above the vibrations, and the polarisability is by Clausius and Mossotti's relation. A single permittivity is a mean over directions, and the single index and the reflectance follow from the mean electronic permittivity. The principal indices are listed lowest first, and the birefringence is their spread.", "Tensors have x along a and y in the plane of a and b, and a Born tensor is that of the atom at its site's listed position, with a row for each direction of the field. An element's sites are numbered in the structure's order.", "The structure's stability wasn't tested in HSE06.", "The remaining notes are on the crystal's structure and ground state.", "r²SCAN puts Cu's and Ag's filled d levels too high, so such a compound's gap is typically 0.8 to 1.5 eV too narrow, and can close."], "structure": {"cell": {"a": 8.141, "b": 5.401, "c": 7.264, "beta": 87.43}, "sites": [["Ag", "2a", 0, 0, 0], ["Ga", "2c", 0, 0, 0.5], ["Se", "4i", 0.365, 0, 0.2829], ["O", "4i", 0.2361, 0, 0.4649], ["O", "4i", 0.2873, 0, 0.083], ["O", "8j", 0.0144, 0.2518, 0.699]], "relaxed_in": "r²SCAN", "starting_structure": "a calculated one, made by putting other elements into a structure from the Materials Project or the Crystallography Open Database and relaxing it with the learned potential PET-OMat"}, "values": {"electronic_permittivity": 3.11, "refractive_index": 1.76, "principal_refractive_indices": [1.734, 1.775, 1.779], "birefringence": 0.045, "reflectance_below_the_gap": 0.076, "electronic_polarisability_Å3_per_formula_unit": 15.7, "electronic_permittivity_tensor": [[3.1, 0, 0.07], [0, 3.17, 0], [0.07, 0, 3.06]], "born_charges_e": [{"site": "Ag", "mean": 1.45, "tensor": [[1.39, 0, -0.08], [0, 1.34, 0], [0.26, 0, 1.61]]}, {"site": "Ga", "mean": 3.72, "tensor": [[3.77, 0, 0.99], [0, 4.12, 0], [-0.72, 0, 3.27]]}, {"site": "Se", "mean": 3.6, "tensor": [[3.53, 0, -0.23], [0, 3.94, 0], [0.17, 0, 3.33]]}, {"site": "O1", "mean": -1.58, "tensor": [[-2.24, 0, 0.65], [0, -1.05, 0], [0.67, 0, -1.46]]}, {"site": "O2", "mean": -1.23, "tensor": [[-1.26, 0, -0.3], [0, -0.96, 0], [-0.31, 0, -1.46]]}, {"site": "O3", "mean": -1.69, "tensor": [[-1.31, -0.72, -0.28], [-0.68, -2.33, -0.36], [-0.15, -0.37, -1.43]]}]}, "ground_state": {"method": "r²SCAN", "program": "dft", "energy_above_hull_meV_per_atom": 0, "magnetic_order": "none"}, "run_times": {"this_property": ["HSE06 single point (12 atoms, 36 k-points): 15 s on 16 vCPUs (AMD EPYC).", "HSE06 DFPT permittivity and Born charges with their ground state (12 atoms, 36 k-points, further k-points of its own for the field's response): 52 s on 16 vCPUs (AMD EPYC).", "Together these used 18 vCPU-minutes."]}}